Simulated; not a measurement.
{"formula": "CoP3", "space_group": "Im-3", "property": "Seebeck coefficient against doping and temperature", "of": {"carriers": "electrons"}, "method": {"name": "Boltzmann equation at a constant relaxation time, on HSE06's bands with spin–orbit coupling, as our own script fitted them to its levels and r²SCAN's", "program": "The DFT code and BoltzTraP2 26.3.1", "known_error": "In our tests on five undoped semimetals at 300 K, it had the wrong sign in two, and missed the measured coefficients by 8 to 79 μV/K, while it gave another, Fe₂VAl, a false gap of about 1 eV. In later tests with the DFT code on ScAs and WSi₂, whose bands overlap by over 1 eV, it had the right signs, and missed their small coefficients by up to 7 μV/K. In our tests on 16 doped crystals with gaps under 1 eV in r²SCAN, it missed 66 measured coefficients by 20 μV/K in the median, and nine in ten by under 70."}, "notes": ["BoltzTraP2 interpolated the bands from 74 k-points that symmetry leaves distinct, and misses further points near the edges by about 1 meV.", "The undoped values hang on the gap, and the coefficient above all on the assumption that electrons and holes have the same relaxation time.", "Each mass is that of one parabolic band with as many electrons and the same conductivity or Seebeck coefficient. Those are of the electrons alone, and count the undoped crystal's own among them.", "While one sign of carrier conducts, the coefficient depends on how the relaxation time changes with energy, and not on its length. The second set of values has scattering in proportion to the density of states, which in doped crystals missed measurements by more, nearly always falling short, and sometimes had the wrong sign.", "Doping only moves the Fermi level in the static crystal's bands, which is crude at 10²¹ per cm³. Phonon drag and polarons are left out, and whether the crystal can be so doped or so heated isn't calculated."], "caution": "Some of these results are doubtful; see the notes after them.", "values": {"net_doping_per_cm3": [1e+18, 1e+19, 1e+20, 1e+21], "seebeck_coefficient_microvolt_per_K": {"300 K": [-378, -268, -118, -72], "600 K": [26, -247, -228, -118], "900 K": [46, -32, -270, -152]}, "seebeck_coefficient_with_scattering_by_density_of_states_microvolt_per_K": {"300 K": [6, -196, -62, 33], "600 K": [196, 153, -98, -1], "900 K": [146, 160, 66, -27]}, "conductivity_over_relaxation_time_1e18_per_ohm_m_s": {"300 K": [0.069, 0.61, 5.9, 38], "600 K": [0.57, 0.7, 4.9, 34], "900 K": [2.0, 1.8, 4.1, 30]}, "undoped_seebeck_coefficient_microvolt_per_K": {"300 K": 123, "600 K": 64, "900 K": 54}, "undoped_seebeck_coefficient_with_scattering_by_density_of_states_microvolt_per_K": {"300 K": 316, "600 K": 190, "900 K": 144}, "undoped_conductivity_over_relaxation_time_1e18_per_ohm_m_s": {"300 K": 0.041, "600 K": 0.61, "900 K": 2.0}, "undoped_carriers_of_each_sign_per_cm3": {"300 K": 1.8e+17, "600 K": 3e+18, "900 K": 1.1e+19}, "fermi_level_above_the_conduction_band_bottom_eV": {"300 K": [-0.07, -0.01, 0.09, 0.25], "600 K": [-0.15, -0.09, 0.04, 0.22], "900 K": [-0.21, -0.17, -0.03, 0.18]}, "conductivity_mass_in_electron_masses": {"300 K": [0.46, 0.46, 0.48, 0.75], "600 K": [0.54, 0.55, 0.58, 0.83], "900 K": [0.71, 0.71, 0.74, 0.94]}, "seebeck_mass_in_electron_masses": {"300 K": [0.78, 0.79, 0.95, 2.5], "600 K": [1.2, 1.2, 1.3, 2.2], "900 K": [1.6, 1.6, 1.7, 2.1]}, "highest_power_factor_over_relaxation_time_1e10_W_per_m_K2_s": {"300 K": 19, "600 K": 47, "900 K": 70}, "doping_at_that_power_factor_per_cm3": {"300 K": 1e+21, "600 K": 1e+21, "900 K": 1e+21}, "seebeck_coefficient_at_that_power_factor_microvolt_per_K": {"300 K": -72, "600 K": -118, "900 K": -152}, "with_a_coefficient_of_at_least_100_microvolt_per_K": {"highest_power_factor_over_relaxation_time_1e10_W_per_m_K2_s": {"300 K": 8.9}, "doping_at_that_power_factor_per_cm3": {"300 K": 2e+20}, "seebeck_coefficient_at_that_power_factor_microvolt_per_K": {"300 K": -101}}, "gap_of_these_bands_eV": 0.17}, "structure": {"cell": {"a": 7.69}, "sites": [["Co", "8c", 0.25, 0.25, 0.25], ["P", "24g", 0, 0.1455, 0.3478]], "relaxed_in": "r²SCAN", "starting_structure": "a measured one from the Crystallography Open Database"}, "ground_state": {"method": "r²SCAN", "program": "dft", "energy_above_hull_meV_per_atom": 0, "magnetic_order": "none"}, "notes_on_the_results": {"notes": ["The bands are r²SCAN's, corrected by a fit to HSE06's own levels at 34 k-points. Near the edges the fit misses a point that is left out of it by about 5 meV, on average.", "The bands have a gap of 0.17 eV, against an overlap of 0.07 eV in r²SCAN with spin–orbit coupling.", "Within 0.3 eV of their bottom, the conduction bands have minima at H (one valley, shared by 2 bands), at H (one valley, 0.06 eV higher) and at a point near k = (0.29, 0, 0.01) (6 valleys, 0.21 eV higher). Here k is in the reciprocal axes of the conventional cell. Valleys with a barrier of under 15 meV between them count as one.", "If the real crystal has a gap, even HSE06 may leave it too narrow or closed, since the structure was relaxed without one, which can move the bonds that set it.", "The undoped crystal's own electrons and holes change the coefficient by 10 μV/K or more up to 10¹⁸ per cm³ at 300 K, up to 10¹⁹ at 600 K and up to 10²⁰ at 900 K, and the second set's often at heavier doping and lower temperature too. Those values, of which some even have their sign reversed, hang on the gap, and on giving electrons and holes the same relaxation time.", "The highest power factor is sought among the dopings of 10¹⁷ to 10²¹ per cm³ that give the coefficient the carriers' own sign, and leave the Fermi level within 0.5 eV of the gap. At 300, 600 and 900 K it is still rising at one of those limits. At 300 K its coefficient is under 100 μV/K in size, so the carriers' own conduction of heat would leave a poor thermoelectric.", "The remaining notes are on the crystal's structure and ground state.", "The ground state's bands, in r²SCAN, touch or overlap only slightly, and that functional can close a real gap."]}, "run_times": {"this_property": ["r²SCAN+SOC single point with band energies, 7 runs (16 atoms, 256 k-points): from 14 s (bands at 4 k-points) to 34 s (bands at 92 k-points) on 16 vCPUs (AMD EPYC), summing to 2.8 min.", "Gaussian-process model of a hybrid's correction to the bands, 3 runs: 1 s each on 4 vCPUs (Intel Xeon), summing to 3 s.", "HSE06+SOC single point with band energies, 3 runs (16 atoms, 3×3×3 k-mesh, light settings): from 1.7 min (bands at 9 k-points) to 5.1 min (bands at 12 k-points) on 16 vCPUs, summing to 8.9 min.", "BoltzTraP2, band interpolation and Boltzmann transport (16 atoms, 7 bands, 74 irreducible k-points): 5 s on 4 vCPUs (Intel Xeon).", "BoltzTraP2, band interpolation and search for valleys (16 atoms, 7 bands, 74 irreducible k-points): 5 s on 4 vCPUs (Intel Xeon).", "Together these used 3.1 vCPU-hours."]}}